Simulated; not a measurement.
{"step": "CNH2* → NH2* + C*", "face": "NiSi(111)", "about": "Part of a network of reactions for the thermal atomic layer deposition of NiSi on itself. The slab was cut from the crystal at rev-vdW-DF2's lattice (a = 5.156, b = 3.364, c = 5.600 Å), and is 8.2 Å thick, with its lowest 57% of atoms held and Ni and Si outermost. In rev-vdW-DF2 it had the lowest surface energy, by only 1 to 3%, of 39 endings of 9 low-index faces that aren't polar, each in its smallest cell, at chemical potentials midway between those of the film's equilibria with its two neighbouring solids. In rev-vdW-DF2's tests of this slab with Cl, CO and an adatom, a finer k-mesh than the energies' moved an energy of adsorption by up to 0.01 eV (0.8%), a wider cell (where the site was the same) by 0.009 eV (0.7%), and more held layers by 0.03 eV (2.3%), where the percentages are of those energies' mean size.", "method": "Plane-wave PAW DFT in our DFT code. rev-vdW-DF2 made the structures and vibrations, from starts that learned potentials proposed, and r²SCAN+rVV10, optB88-vdW and RPBE are single points on those structures. optB88-vdW is close kin to rev-vdW-DF2, so their agreement shows little, and RPBE has no dispersion, so it binds large fragments too weakly. A star marks what is adsorbed. Each fragment is alone in its cell on a clean face, where a film that grows is crowded and rough. Energies are electronic, with no zero-point energy unless they say so. The slab is Ni42Si48, with its lowest 51 atoms held, in a cell of 1.16 nm² by 22.5 Å, with a dipole correction. Its k-mesh is 2×2 shifted for structures and 3×3 shifted for energies, which are extrapolated from a Gaussian smearing of 0.2 eV. Each energy had a search for lower electronic states. rev-vdW-DF2's also tested for a magnet, and the other methods have spin only where it found one. Wavenumbers are with the slab held still, so by the reduced mass the stretch of a bond to one of its atoms is too low, by up to about half where that atom is much the lighter. Reactants and products are each at their lowest found, and apart, from runs that aren't among those timed here. Atoms count as bonded within 1.22 times the sum of their covalent radii plus 0.1 Å, and hollows of different stacking aren't told apart.", "search": "The learned potential PET-MAD began 18 scans and 40 guesses with the bonds half made, and refined the lowest, which it also tried at 24 other places. Another learned potential climbed from 32 copies of the lowest tops. DFT tried 1 of the lowest paths, and a lower one may exist. Moves between sites and conformers are taken to be faster than the step. One calculator jumped between all these structures, which is the likely cause of any warning on its trajectory's energy.", "known_errors": ["Against 15 barriers of small molecules on Ru, Rh, Ir and NiAl, derived from measurements (three are those of functionals that match molecular beams, one of them RPBE), the mean absolute error was 0.41 eV (46% of the mean size) in rev-vdW-DF2, 0.50 (55%) in r²SCAN+rVV10, 0.35 (39%) in optB88-vdW and 0.16 (18%) in RPBE. On average rev-vdW-DF2 put the 7 from the gas 0.56 eV (77%) too low, the 5 splittings on the surface 0.29 eV (31%) too low and the 3 recombinations 0.28 eV (22%) too high. In rev-vdW-DF2, 29 differences between them of over 0.2 eV (0.87 on average) were 58% off, and 86% had the right sign. So rev-vdW-DF2 missed our pass mark (0.2 eV and 25%, with differences under 50% off and 85% right in sign). RPBE met it. Trends between faces are barely tested. No measured case had a halogen, a precursor or a large ligand, or was on Mo or a silicide.", "A random 162 steps were searched again on PET-MAD alone, about three times as hard and from another seed. In rev-vdW-DF2 its top was over 0.1 eV lower (about 14% of a typical barrier) in 24, and that much higher in 11. Only 10 of the lower ones were converged saddles that lead to the products, and those were at most 0.5 eV lower.", "As a test of the program alone, VASP made r²SCAN+rVV10 single points on the same structures for 1099 steps of smaller fragments without spin. Its barriers differed from our DFT code's by a mean 0.004 eV (0.6% of their mean size), and by at most 0.03."], "outcome": "The top is a saddle that was converged on DFT's forces, with a negative curvature along its mode. DFT relaxations from its two sides gave the structures before and after it. Those could stop at 0.05 eV/Å, so either may be a shelf and no true minimum.", "top_above_the_reactants_eV": {"rev-vdW-DF2": 0.86, "r²SCAN+rVV10": 0.91, "optB88-vdW": 0.78, "RPBE": 0.79, "range": "0.13 eV, 16% of their mean size (0.13 eV without RPBE)"}, "reaction_energy_eV": {"rev-vdW-DF2": -0.41, "r²SCAN+rVV10": -0.61, "optB88-vdW": -0.5, "RPBE": -0.58, "range": "0.20 eV, 38% of their mean size (0.20 eV without RPBE)", "signs": "agree"}, "rates": {"about": "By transition-state theory, at kT/h over the highest in free energy of the top and the two sides, with no tunnelling, diffusion or count of equivalent paths. Where two fragments meet, a constant is per site, and is to be multiplied by both coverages. The adsorbate's atoms vibrate harmonically on a rigid slab, with imaginary modes and those under 50 cm⁻¹ raised to that, which understates the entropy of what is loosely bound.", "°C": [200, 300, 400], "forward": {"rev-vdW-DF2_zero_point_change_to_the_top_eV": -0.1, "rev-vdW-DF2_prefactor_over_the_top_at_300_°C_per_s": "2.5e+13", "log10_rate_constant_per_s": {"rev-vdW-DF2": [5.2, 6.8, 7.8], "r²SCAN+rVV10": [4.7, 6.3, 7.5], "optB88-vdW": [6.1, 7.5, 8.5], "RPBE": [6.0, 7.4, 8.4], "range": [1.4, 1.2, 1.0], "range_without_RPBE": [1.4, 1.2, 1.0]}}, "backward": {"rev-vdW-DF2_zero_point_change_to_the_top_eV": 0.0, "rev-vdW-DF2_prefactor_over_the_top_at_300_°C_per_s": "1.4e+12", "log10_rate_constant_per_s": {"rev-vdW-DF2": [-1.4, 1.0, 2.6], "r²SCAN+rVV10": [-4.0, -1.2, 0.8], "optB88-vdW": [-1.4, 1.0, 2.6], "RPBE": [-2.4, 0.1, 1.9], "range": [2.6, 2.2, 1.8], "range_without_RPBE": [2.6, 2.2, 1.8]}}}, "in_rev-vdW-DF2": {"apart": {"CNH2*": "C to 1 Ni and 2 Si; N to 1 Si", "C*": "C to 1 Ni and 3 Si", "NH2*": "N to 1 Si"}, "along_the_path": {"before": {"eV_against_the_top_on_the_structures_mesh": -0.87, "parting_C1–N2_Å": 1.5, "bonded": "C to 1 Ni and 2 Si; N to 1 Si"}, "top": {"eV_against_the_top_on_the_structures_mesh": 0.0, "parting_C1–N2_Å": 2.26, "bonded": "C to 1 Ni and 2 Si; N to 1 Si"}, "after": {"eV_against_the_top_on_the_structures_mesh": -0.71, "parting_C1–N2_Å": 4.16, "bonded": "C to 1 Ni and 3 Si; N to 1 Si"}}, "at_the_top": {"bonds_to_the_slab_Å": {"C1–Si(s)": [1.81, 1.83], "C1–Ni(s)": [2.11], "N2–Si(s)": [1.78]}, "own_bonds_Å": {"N2–H3": 1.02, "N2–H4": 1.02}, "bader_charge_e": -2.16, "bader_charges_e": {"C1": -1.61, "N2": -1.33, "H3": 0.39, "H4": 0.39}, "work_function_eV": {"clean": 4.92, "with_it": 4.48}, "d_band_centre_of_the_bonded_atoms_when_clean_eV": -2.19, "largest_move_of_a_slab_atom_Å": 0.25, "wavenumbers_cm-1": "284i 185 218 372 397 560 580 745 816 1495 3385 3494", "structure_Å": "C1 0.00 0.00 0.38; N2 0.67 -1.84 1.52; H3 1.27 -1.50 2.27; H4 -0.22 -2.19 1.89; Ni(s) 0.49 -0.86 -1.49; Si(s) -1.62 -0.07 -0.43; Si(s) 1.56 0.78 -0.18; Si(s) 1.34 -2.45 0.00"}}, "doubts": ["Some of these results are doubtful; see the notes after them."], "notes_on_the_results": {"doubts": ["C* moves distant atoms of the slab by up to 0.46 Å, so its energy may include a change of the face itself."]}, "run_times": ["a search for a fragment's poses with the learned potential PET-MAD (94 atoms): 205 s on 16 vCPUs (AMD EPYC).", "a search for a step's saddles with the learned potential PET-MAD (94 atoms): 658 s on 16 vCPUs (AMD EPYC).", "rev-vdW-DF2 search for a saddle and its ends in our DFT code, with the learned potential PET-MAD choosing the steps (94 atoms): 575 s on 16 vCPUs (AMD EPYC).", "rev-vdW-DF2 relaxation of a slab in our DFT code (90 atoms): 40 s on 16 vCPUs (AMD EPYC).", "rev-vdW-DF2 single point on a slab in our DFT code, with a search for lower electronic states, 3 runs (90 to 94 atoms): 17 to 341 s each on 16 vCPUs (AMD EPYC).", "r²SCAN+rVV10 single point on a slab in our DFT code, with a search for lower electronic states, 2 runs (90 to 94 atoms): 106 to 161 s each on 16 vCPUs (AMD EPYC).", "optB88-vdW single point on a slab in our DFT code, with a search for lower electronic states, 2 runs (90 to 94 atoms): 37 to 63 s each on 16 vCPUs (AMD EPYC).", "RPBE single point on a slab in our DFT code, with a search for lower electronic states, 2 runs (90 to 94 atoms): 27 to 46 s each on 16 vCPUs (AMD EPYC).", "searches for saddles and their ends with a learned potential, and not DFT (94 atoms): 19 s on one shared H100.", "rev-vdW-DF2 force constants of an adsorbate by finite differences in our DFT code (94 atoms): 523 s on 16 vCPUs (AMD EPYC)."]}